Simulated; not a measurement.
{"material": "LaGaO₃/BaGeO₃ on LaGaO₃(001)", "family": "junctions of perovskite oxides", "design": {"substrate": "LaGaO3", "face": "001", "first": "LaGaO3", "second": "BaGeO3"}, "method": "PAW at 520 eV. Each layer is relaxed in r²SCAN as a strained bulk crystal. Its band edges are those of a dielectric-dependent hybrid, which is PBE0 with its share of exact exchange set once to the inverse of the layer's electronic permittivity in r²SCAN. r²SCAN adds the shifts from a finer k-mesh and from spin–orbit coupling. The potentials at the atoms of an r²SCAN superlattice line up the two layers, whose middles are held while the interfaces relax, and the barriers are the mean of its two interfaces'.", "check_against_measurements": {"summary": "The barrier for holes was compared with five measured junctions (Schafranek et al., 2011; Treske et al., 2015; Baniecki et al., 2017; Kim et al., 2019; Hoffmann et al., 2026), which are too few for a verdict. Two of the five are photoemission values that their authors think 0.3 and 0.4 eV too small, and two more junctions were left out since laboratories disagree. Its mean error was 0.58 eV in a value, more than the measured values' mean size of 0.34 eV, and 0.43 eV in a change between two junctions, which beats predicting no change (0.73 eV) only through one of the five. Two barriers calculated as 1.1 eV were measured as 0.16 and 0.30 eV, and one calculated as −0.54 eV as 0.15 eV. HSE06, which hadn't been chosen beforehand, did better on the same five, with 0.37 eV in a value and 0.16 eV in a change. The barrier for electrons did worse than predicting no change, with a mean error of 1.2 eV on six junctions, whose values were derived from valence offsets and gaps, or from tunnelling fits that their authors call underestimates (Kim et al., 2017 and 2019; Cho et al., 2021). Alloys and the gaps are unchecked.", "properties": {"barrier for holes": {"bar": "missed, with too few cases, an error in a change of 0.43 eV, against a bar of 0.35 and 0.73 for predicting no change, and an error in a value of 0.58 eV, against a bar of 0.17", "least_change_taken_as_resolved": "0.75 eV"}}, "failed": {"barrier for electrons": "an error in a change of 0.83 eV, against a bar of 0.13 and 0.27 for predicting no change"}}, "no_result": "A layer has next to no gap in r²SCAN, so it has no permittivity to set the hybrid by.", "run_times": ["r²SCAN relaxation of a strained layer in the DFT code, 2 runs (20 atoms): 37 s each on 16 vCPUs (AMD EPYC).", "r²SCAN bands and permittivity of a strained layer in the DFT code (20 atoms): 237 s on 16 vCPUs (AMD EPYC).", "r²SCAN relaxation of a strained layer in the DFT code, 2 runs (20 atoms): 32 to 60 s each on 16 vCPUs (AMD EPYC, Intel Xeon).", "r²SCAN bands and permittivity of a strained layer in the DFT code, with no result: 25 s on 16 vCPUs (Intel Xeon).", "r²SCAN relaxation of the superlattice (120 atoms): 211 s on 16 vCPUs (AMD EPYC)."]}